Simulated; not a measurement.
{"formula": "Ba2CoSbO6", "space_group": "I4/mmm", "property": "lattice thermal conductivity", "of": {"temperature_K": 600}, "method": {"name": "the phonons' Boltzmann equation with three-phonon, four-phonon and isotope scattering but none by spins, and wave-like tunnelling between branches, on forces from r²SCAN+U", "program": "The DFT code, phono3py 4.13 and FourPhonon 1.3, with our own scripts for the force constants", "known_error": "In our test of r²SCAN near 300 K on 7 crystals with such strongly damped phonons, it was typically a factor of 1.4 from the measured value, and mostly too low. None of those was a metal or a magnet, or held hydrogen."}, "notes": ["The crystal is taken as perfectly ordered, and any mixing of its elements on one kind of site, as in a solid solution, would usually lower the conductivity, and greatly if their masses differ widely.", "The conductivity is a mean over directions, for the perfect lattice as it is at 0 K, whether or not that survives to this temperature.", "The force constants were fitted to the forces in 44 randomly displaced supercells, with Born charges found by perturbation theory with PBEsol+U, on the crystal as relaxed in that, with a U of 3.32 eV on Co.", "The forces are those of the antiferromagnetic state that was calculated, at 0 K. Heat that the spins carry is left out, and so is their scattering of phonons. That scattering would lower the lattice's part, above all where the spins are disordered. In our test at 300 K, MnF₂, MnO and MnTe, and NiO and Fe₂O₃ with a U, came out at 0.7 to 1.4 times their measured conductivities, but Cr₂O₃ at 3.4 times.", "The strongest bonds set the cubic forces' share, which says little of a loosely held atom.", "The carriers' medians are weighted by the heat that each mode carries, and that of the free path needn't be the product of the other two. These medians follow whichever modes still carry the heat, so more scattering can raise them.", "Branches are counted from the lowest at each wavevector.", "The phonons' mesh has 810 wavevectors, and a listed mode's share of the heat is that of all its equivalent wavevectors together. The modes nearest Γ also stand for the longer waves that the mesh misses, so their shares, and those of the lowest frequencies, depend on the mesh. The four-phonon rates are sampled at random, so the lifetime and share of a mode that is scattered mostly that way can be far off.", "Tunnelling between branches is in the conductivity, and is left out of the shares of the heat and of the medians.", "The heat capacity and the diffusivity too are the vibrations' alone.", "Wavevectors q are in the reciprocal axes of the conventional cell.", "The values leave out spin–orbit coupling.", "The remaining notes are on the crystal's structure and ground state.", "In our tests on oxides, the gap in r²SCAN with a U missed measured ones by 0.5 eV on average, and was about as often too wide as too narrow.", "r²SCAN+U can choose the wrong magnetic order, or give one to a crystal that really has none."], "caution": "Some of these results are doubtful; see the notes after them.", "structure": {"cell": {"a": 5.831, "c": 7.86}, "sites": [["Ba", "4d", 0, 0.5, 0.25], ["Co", "2a", 0, 0, 0], ["Sb", "2b", 0, 0, 0.5], ["O", "4e", 0, 0, 0.2395], ["O", "8h", 0.2599, 0.2599, 0]], "relaxed_in": "r²SCAN+U (U = 2.3 eV on Co)", "starting_structure": "a calculated one from the Alexandria database"}, "values": {"conductivity_W_per_m_K": 2.7, "conductivity_by_axis_W_per_m_K": {"a": 2.3, "b": 2.3, "c": 3.4}, "isotopically_pure_conductivity_W_per_m_K": 2.7, "conductivity_in_100_nm_grains_W_per_m_K": 2.3, "conductivity_by_axis_within_one_100_nm_grain_W_per_m_K": {"a": 1.9, "b": 1.9, "c": 2.9}, "frequency_below_which_heat_is_carried_in_100_nm_grains_cm-1": {"50%": 89, "90%": 317}, "percent_of_heat_by_the_lowest_three_branches_in_100_nm_grains": 58, "lattice_thermal_diffusivity_mm2_per_s": 0.91, "isochoric_heat_capacity_MJ_per_m3_K": 2.94, "heat_carriers": {"median_free_path_nm": 9.5, "median_speed_km_per_s": 3.2, "median_lifetime_ps": 3.0, "percent_of_heat_capacity_that_carries_half_the_heat": 0.83}, "frequency_below_which_heat_is_carried_cm-1": {"50%": 73, "90%": 292}, "percent_of_heat_by_frequency_cm-1": {"0 to 50": 30, "50 to 100": 33, "100 to 150": 7, "150 to 200": 10, "200 to 250": 6, "250 to 300": 4, "300 to 350": 3, "350 to 400": 1, "400 to 450": 1, "over 450": 4}, "percent_of_heat_by_branch": {"1": 15, "2": 27, "3": 23, "4": 1, "5": 1, "6": 2, "7 to 30": 30}, "modes_that_carry_the_most_heat": [{"branch": 3, "at": "q = (1/9, 0, 1/5)", "equivalent_wavevectors": 8, "frequency_cm-1": 67, "speed_km_per_s": 5.8, "lifetime_ps": 7.5, "percent_of_heat": 6.0}, {"branch": 2, "at": "q = (1/9, 0, 0)", "equivalent_wavevectors": 4, "frequency_cm-1": 24, "speed_km_per_s": 3.7, "lifetime_ps": 34, "percent_of_heat": 5.2}, {"branch": 3, "at": "q = (1/9, 0, 0)", "equivalent_wavevectors": 4, "frequency_cm-1": 36, "speed_km_per_s": 5.6, "lifetime_ps": 12, "percent_of_heat": 4.3}, {"branch": 1, "at": "q = (1/9, 1/9, 0)", "equivalent_wavevectors": 4, "frequency_cm-1": 33, "speed_km_per_s": 3.6, "lifetime_ps": 22, "percent_of_heat": 2.9}, {"branch": 3, "at": "q = (0, 0, 1/5)", "equivalent_wavevectors": 2, "frequency_cm-1": 55, "speed_km_per_s": 6.0, "lifetime_ps": 9.7, "percent_of_heat": 2.8}, {"branch": 2, "at": "q = (1/9, 1/9, 1/5)", "equivalent_wavevectors": 8, "frequency_cm-1": 46, "speed_km_per_s": 3.5, "lifetime_ps": 10, "percent_of_heat": 2.6}, {"branch": 3, "at": "q = (1/9, 1/9, 1/5)", "equivalent_wavevectors": 8, "frequency_cm-1": 75, "speed_km_per_s": 5.4, "lifetime_ps": 4.0, "percent_of_heat": 2.4}, {"branch": 2, "at": "q = (1/9, 1/9, 0)", "equivalent_wavevectors": 4, "frequency_cm-1": 34, "speed_km_per_s": 3.6, "lifetime_ps": 18, "percent_of_heat": 2.3}], "heat_capacity_weighted_anharmonic_linewidth_percent_of_frequency": 5.3, "cubic_forces_at_classical_thermal_displacements_percent_of_harmonic": 23, "four_phonon_percent_of_heat_carrying_phonons_scattering": 16, "tunnelling_percent_of_conductivity": 18}, "ground_state": {"method": "r²SCAN+U", "program": "dft", "energy_above_hull_meV_per_atom": 10, "magnetic_order": "antiferromagnetic", "kind_of_order_is_decided_in_this_method": false}, "notes_on_the_results": {"notes": ["The conductivity would be 18% higher without four-phonon scattering, and unchanged in the relaxation-time approximation.", "Our own correction for the longest sound waves, which phono3py's mesh samples poorly, gives 12% of the conductivity.", "The grains' walls are taken to scatter every phonon. The conductivity in grains includes 0.49 W/(m K) of tunnelling, which was calculated again with the walls' scattering added to the modes' widths. The values by axis within one grain include tunnelling.", "Tunnelling isn't calculated again for the mean values without four-phonon scattering and with one isotope of each element, but is held at 0.49 W/(m K).", "By the fitted force constants, the lowest optical mode at Γ is 123 cm⁻¹, moving the atoms mostly perpendicular to c, with 95% of its kinetic energy on Ba; and the lowest mode of the waves that double the cell, at q = (1/2, 0, 1/2), is 89 cm⁻¹, moving the atoms mostly perpendicular to c, with 72% of its kinetic energy on Ba and 19% on Sb. A mode can be low because its atoms are heavy, so these shares needn't show which atom is held most loosely.", "At 600 K its phonons are strongly damped. Heat then also shifts their frequencies, which is left out, and can change the value by a third or more.", "A separate calculation of its harmonic spectrum, by frozen waves, found no imaginary mode at its own wavevectors.", "The remaining notes are on the crystal's structure and ground state.", "The crystal lies 10 meV per atom above another structure of this formula, one built by analogy with a form of Ba₂CoIrO₆, in space group C2/m."]}, "run_times": {"this_property": ["Drawing of randomly displaced supercells: 2 s on 4 vCPUs (Intel Xeon).", "r²SCAN+U single point, 48 runs (spin-polarised): from 21 s (60 atoms, 2×2×2 k-mesh) to 1.9 min (100 atoms, 12 k-points) on 16 vCPUs (AMD EPYC), summing to 46 min.", "PBEsol+U single point, 5 runs (20 atoms, spin-polarised): from 11 s (36 k-points, light settings) to 27 s (150 k-points) on 4 vCPUs (AMD EPYC), summing to 76 s.", "PBEsol+U search for the lowest filling of the orbitals, 2 runs (20 atoms, spin-polarised, light settings): 18 s (18 k-points) and 23 s (8 k-points) on 4 vCPUs (AMD EPYC).", "PBEsol+U relaxation (20 atoms, 36 k-points, spin-polarised, 5 steps): 25 s on 4 vCPUs (AMD EPYC).", "PBEsol+U single point with band energies, 2 runs (20 atoms, 150 k-points, spin-polarised): 14 s (bands at 36 k-points) and 15 s (bands at 44 k-points) on 16 vCPUs (AMD EPYC).", "PBEsol+U single point with band energies (20 atoms, 150 k-points, bands at 7 k-points, spin-polarised): 30 s on 4 vCPUs (AMD EPYC).", "PBEsol+U DFPT permittivity and Born charges with their ground state (20 atoms, 96 k-points, further k-points of its own for the field's response, spin-polarised): 63 s on 16 vCPUs (AMD EPYC).", "phono3py and FourPhonon, phonon Boltzmann transport with three-phonon scattering and randomly sampled four-phonon processes, after a fit of force constants to given forces (10 atoms, 810 three-phonon q-points): 2.4 min on 16 vCPUs (AMD EPYC).", "Together these used 14 vCPU-hours."]}}